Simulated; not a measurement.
{"formula": "Mg10AuBi4", "space_group": "I4/m", "property": "orbital make-up of the electronic states", "method": {"name": "r²SCAN+rVV10, with Löwdin's projections of the states", "program": "our DFT code", "known_error": "In our tests on 61 crystals, our DFT code and VASP agreed within 0.05 eV on a centre and 1 point on a share nine times in ten, but another choice of orbitals often changes a share by 10 to 60% of itself, and typically moves a centre by 0.1 eV, or by 0.3 for an early metal's d and 0.7 for a metal's p."}, "notes": ["Our DFT code projects the states on free atoms' orbitals, made orthogonal by Löwdin's method, and our own script averages over energy, so counts and shares are approximate.", "A shell's centre is the mean energy of the middle 80% of its filled states, over all its element's atoms, and its marks are the means around their 10% and 90% points. Its count includes its share of the bonds, so a formally empty shell has one too.", "Energies are from the Fermi level, and states are counted down to −12 eV, or −17 for Bi 6s and Bi 6p. A shell may have gaps between its marks, so its centre is a mean and needn't be a level. Weight in a distant band can pull a mark far out, and the centre too.", "Densities of states are of both spins, and are converged to about 5%, except beside narrow peaks and in dips. Those at the Fermi level are averaged over about 0.1 eV, so beside a steep edge they take in its tail.", "These states are calculated without spin–orbit coupling, which would split Au 5d and Bi 6p."], "caution": "Some of these results are doubtful; see the notes after them.", "structure": {"cell": {"a": 10.872, "c": 6.771}, "sites": [["Mg", "4d", 0, 0.5, 0.25], ["Mg", "16i", 0.089, 0.1807, 0.2287], ["Au", "2a", 0, 0, 0], ["Bi", "8h", 0.1989, 0.3981, 0]], "relaxed_in": "r²SCAN+rVV10", "starting_structure": "a calculated one from the Alexandria database"}, "values": {"filled_shells": {"Au 5d": {"electrons_per_atom": 9.8, "centre_eV": -6.02, "lower_mark_eV": -6.2, "upper_mark_eV": -5.6}, "Bi 6s": {"electrons_per_atom": 1.9, "centre_eV": -12.22, "lower_mark_eV": -12.5, "upper_mark_eV": -9.5}, "Bi 6p": {"electrons_per_atom": 4.9, "centre_eV": -3.8, "lower_mark_eV": -5.5, "upper_mark_eV": -2.1}}, "states_at_the_fermi_level_per_eV_per_atom": 0.3, "mean_states_per_eV_per_atom_in_ranges_from_the_fermi_level": {"−1.5 to 0 eV": 0.14, "−0.3 to 0 eV": 0.2, "0 to 0.3 eV": 0.43, "0 to 1.5 eV": 0.49}, "shares_at_the_fermi_level_percent": {"Bi 6p": 5, "Bi 6s": 3, "Au 5d": 1, "the rest": 91}, "states_at_the_fermi_level_per_eV_per_atom_of_its_element": {"Au 5d": 0.056, "Bi 6s": 0.032, "Bi 6p": 0.053}}, "ground_state": {"method": "r²SCAN+rVV10", "program": "our DFT code", "energy_above_hull_meV_per_atom": 39, "magnetic_order": "none"}, "notes_on_the_results": {"notes": ["Within 1.5 eV of the Fermi level the density of states, per eV and atom and averaged over about 0.1 eV, is highest (0.59) at +0.55 eV. Unaveraged, it is under 0.002, as in a gap or a very light band, from about −1.00 to −0.50 eV.", "The rest of the states lies in shells that aren't named, such as most elements' outer s, or in no orbital, as between the atoms. At the Fermi level it is so large that the named shells are a poor description. Most metals' empty p shells aren't projected on, so their neighbours' counts and shares take in part of that weight.", "The remaining notes are on the crystal's structure and ground state.", "The ground state's Fermi level lies about 0.5 eV above a gap of about 0.5 eV, with 1 electron between them for every 15 atoms."]}, "run_times": {"this_property": ["Our DFT code, r²SCAN+rVV10 single point with density of states (15 atoms, 6×6×6 k-mesh, 12×12×12 k-mesh for the density of states): 73 s on 16 vCPUs (AMD EPYC)."]}}